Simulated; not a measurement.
{"formula": "In3AlAs4", "space_group": "P-43m", "property": "a dopant's or impurity's charge states, levels and formation energy", "of": {"defect": "Mg on Al's site"}, "series": ["Guests on Al's site in In3AlAs4 (P-43m)", "Mg on Al's site in different crystals"], "results": {"r²SCAN+rVV10": {"method": {"name": "r²SCAN+rVV10 supercell at one k-point, searched from several starting structures in PBEsol, corrected for its size, and set against HSE06's band edges, with the energies of the states that are stable or nearly so from a larger supercell of 96 atoms at four k-points", "program": "VASP 6.6.1 for the supercells and the alignment of the band edges, and our DFT code for the host's permittivities, gap in HSE06 and competing phases, with our own scripts for the search, the relaxations and the size correction", "known_error": "As it's run here, 23 levels of single acceptors were 0.20 eV from measured ones on average, or 48% of their mean depth, and mostly too deep. It gave no value for 1 more, which may be the harder ones. The tests of the method as it's run here weren't blind: the calculation, and our rules for which values count, were refined after results on those cases had been seen, though nothing was fitted to them. With earlier builds and no larger supercell, a blind test missed our pass mark on 15 acceptors, whose depths were 0.20 eV from measured ones on average (75% of the mean depth), and mostly too large. Formation energies were checked only for 8 interstitial 3d metals in Si, and were 0.43 eV (16%) from measured ones on average, and mostly too low.", "formation_energies": "They are VASP's, all raised by 0.02 eV, which is our DFT code's difference from it on single points at a charge of −1, each with its own elements. That is because VASP's PAW files here are lighter."}, "values": {"host_band_gap_in_HSE06_eV": 1.04, "stable_charges": [0, -1], "transition_levels": [{"charges": "0/-1", "rests_on": "a hydrogen-like model with r²SCAN's band mass", "above_valence_band_eV": 0.04, "below_conduction_band_eV": 0.99, "kind": "shallow acceptor"}], "formation_energy_with_fermi_level_at_valence_band_top_eV": {"0": 0.91, "-1": 0.95}, "formation_energy_with_fermi_level_in_mid_gap_eV": 0.43, "growth_for_these_energies": {"favours_the_defect": "most", "chemical_potentials_from_elements_at_0_K_eV": {"Mg": -1.26, "Al": -1.15}, "in_equilibrium_with": ["the phases into which the crystal would decompose, in its place", "solid MgAs₄ from the Materials Project", "solid AlAs from the Materials Project", "solid Mg₃As₂ from the Materials Project"]}}, "bader_charges": {"method": "Bader's partition of r²SCAN+rVV10's density in our DFT code, on VASP's structures and spins, in units of e. They are usually much smaller than formal charges.", "by_the_cell's_charge": {"−1": {"guest": 1.59, "atom_that_it_replaces": 2.08, "nearest_neighbours": [{"element": "As", "count": 4, "mean_charge": -1.09, "in_the_perfect_crystal": -1.15}]}}}, "second_code": {"method": "Our DFT code repeated the stable states in r²SCAN+rVV10 as single points on VASP's structures and spins, with its own PAW files and its own energies of the elements. It then searched each for a lower electronic state, with the spin free and the atoms held. The structures, the band edges, any change in a larger supercell and any hydrogen-like estimate are taken from the first calculation, so those aren't checked.", "formation_energy_from_the_elements_in_mid_gap": {"VASP_eV": 0.31, "dft_eV": 0.33, "difference_as_percent": 6.2}, "search_by_charge": {"−1": "It found no state more than 0.05 eV lower."}}}, "HSE06": {"method": {"name": "HSE06 supercell at one k-point, with the atoms relaxed from where r²SCAN+rVV10 left them after a search in PBEsol, and corrected for its size, with r²SCAN+rVV10's changes of energy in a larger supercell of 96 atoms at four k-points", "program": "Our DFT code, after the semilocal runs in VASP 6.6.1, with our own scripts for the search, the relaxations and the size correction", "known_error": "As it's run here, 22 levels of single acceptors were 0.12 eV from measured ones on average, or 29% of their mean depth. It gave no value for 2 more, which may be the harder ones. The tests of the method as it's run here weren't blind: the calculation, and our rules for which values count, were refined after results on those cases had been seen, though nothing was fitted to them."}, "values": {"host_band_gap_eV": 1.04, "stable_charges": [0, -1], "transition_levels": [{"charges": "0/-1", "rests_on": "a hydrogen-like model with r²SCAN's band mass", "above_valence_band_eV": 0.04, "below_conduction_band_eV": 0.99, "kind": "shallow acceptor"}]}}, "DD-RSH-CAM": {"method": {"name": "DD-RSH-CAM supercell at one k-point, with the atoms relaxed from where r²SCAN+rVV10 left them after a search in PBEsol, and corrected for its size, with r²SCAN+rVV10's changes of energy in a larger supercell of 96 atoms at four k-points", "program": "Our DFT code, after the semilocal runs in VASP 6.6.1, with our own scripts for the search, the relaxations and the size correction", "known_error": "As it's run here, 20 levels of single acceptors were 0.53 eV from measured ones on average, or 122% of their mean depth, and mostly too deep. We count that as a miss. It gave no value for 4 more, which may be the harder ones. The tests of the method as it's run here weren't blind: the calculation, and our rules for which values count, were refined after results on those cases had been seen, though nothing was fitted to them."}, "values": {"host_band_gap_eV": 1.15, "stable_charges": [0, -1], "transition_levels": [{"charges": "0/-1", "rests_on": "a hydrogen-like model with r²SCAN's band mass", "above_valence_band_eV": 0.04, "below_conduction_band_eV": 1.11, "kind": "shallow acceptor"}]}}}, "agreement": "The functionals r²SCAN+rVV10, HSE06 and DD-RSH-CAM agree that this defect can turn negative (an acceptor level), and that it is stable at a charge of 0 and −1. A level counts here however deep it is, and needn't dope the crystal. The one level that can be compared is (0/−1): r²SCAN+rVV10, HSE06 and DD-RSH-CAM make it shallow by the same hydrogen-like model, and differ by 1% of the gap. These results aren't independent: the hybrids start from r²SCAN+rVV10's structures and spins, or from each other's, and try no other charge, and r²SCAN+rVV10 takes HSE06's band edges.", "formation_energy_from_the_elements_in_mid_gap": {"about": "The guest comes from its element at 0 K, and any atom that it replaces returns to its own, so no compound limits their chemical potentials. The Fermi level is in the middle of HSE06's gap, and each method has its own lowest charge there. The elements have r²SCAN's structures and magnetic orders in each method, but for weak moments and moves worth under 0.05 eV, and any change that r²SCAN found in a larger supercell is added in each. Unless it's noted otherwise, the r²SCAN and rev-vdW-DF2 values are VASP's, shifted by our DFT code's difference from it on single points in r²SCAN. The HSE06 value comes from the same code and supercells as its levels, with no dispersion forces. The rev-vdW-DF2 value comes from single points in VASP on r²SCAN's structures and spins, at each charge within 0.5 eV of the lowest in r²SCAN. HSE06's and rev-vdW-DF2's formation energies haven't been checked against measurements.", "r²SCAN+rVV10": {"program": "VASP, shifted towards our DFT code", "charge": -1, "energy_eV": 0.33}, "HSE06": {"program": "our DFT code", "charge": -1, "energy_eV": 0.47, "by_charge_with_fermi_level_at_valence_band_top_eV": {"−1": 0.99}}, "rev-vdW-DF2": {"program": "VASP, shifted towards our DFT code", "charge": -1, "energy_eV": 0.42}, "agreement": {"on_the_sign": "they agree", "spread_eV": 0.14, "spread_as_percent_of_the_mean_size": 34}}, "explaining_quantities": {"about": "These are for the first supercell, and the charges that came out stable, except those whose energy is only an estimate. Each functional relaxes from the last one's structure, and stops once it's predicted to gain under 8 meV more (16 in r²SCAN, after its first step), so distances may be a few hundredths of an Å off its own minimum, or still the last one's. One k-point can split bonds that should be equal, by as much as 6% for a soft centre in a narrow gap, and so a splitting of that size doesn't show a real distortion. A guest's move off its site may be false too. Orbitals are Kohn–Sham ones at the supercell's one k-point, which misses the band edges, and count from that functional's own valence-band top with no correction for the cell's charge, so they aren't transition levels. The nearest atoms needn't all be bonded.", "host_band_edges_on_r²SCAN+rVV10's_structure_with_the_mean_potentials_aligned": {"r²SCAN+rVV10": {"valence_band_top_eV": 0.0, "conduction_band_bottom_eV": 0.74}, "HSE06": {"valence_band_top_eV": -0.17, "conduction_band_bottom_eV": 0.87}}, "host_static_permittivity_in_r²SCAN_principal_values": [13.6, 13.6, 13.6], "r²SCAN+rVV10": {"moments_and_shares": "within VASP's atomic spheres", "nearest_atoms_of_the_replaced_atom_Å": {"As": [2.48, 2.48, 2.48, 2.48]}, "by_charge": {"-1": {"no_atom_moved_in_this_functional": true, "nearest_atoms_Å": {"As": [2.57, 2.58, 2.58, 2.58]}, "guest_off_its_site_Å": 0.02, "largest_move_of_a_host_atom_Å": 0.11, "the_cell's_moment_μB": 0, "highest_filled_orbital": {"eV": -0.37, "percent_on_the_guest": 1}, "lowest_empty_orbital": {"eV": 2.12, "percent_on_the_guest": 0}}}}, "HSE06": {"moments_and_shares": "Hirshfeld's and Voronoi's, in our DFT code", "nearest_atoms_of_the_replaced_atom_Å": {"As": [2.48, 2.48, 2.48, 2.48]}, "by_charge": {"-1": {"nearest_atoms_Å": {"As": [2.58, 2.58, 2.58, 2.59]}, "guest_off_its_site_Å": 0.01, "largest_move_of_a_host_atom_Å": 0.11, "the_cell's_moment_μB": 0, "highest_filled_orbital": {"eV": -0.42, "percent_on_the_guest": 2}, "lowest_empty_orbital": {"eV": 2.48, "percent_on_the_guest": 0}}}}, "DD-RSH-CAM": {"moments_and_shares": "Hirshfeld's and Voronoi's, in our DFT code", "nearest_atoms_of_the_replaced_atom_Å": {"As": [2.48, 2.48, 2.48, 2.48]}, "by_charge": {"-1": {"no_atom_moved_in_this_functional": true, "nearest_atoms_Å": {"As": [2.57, 2.58, 2.58, 2.58]}, "guest_off_its_site_Å": 0.02, "largest_move_of_a_host_atom_Å": 0.11, "the_cell's_moment_μB": 0, "highest_filled_orbital": {"eV": -0.41, "percent_on_the_guest": 2}, "lowest_empty_orbital": {"eV": 2.52, "percent_on_the_guest": 1}}}}}, "structure": {"host": {"relaxed_in": "r²SCAN+rVV10", "relaxed_by": "our DFT code", "cell": {"a": 5.973}, "sites": [["In", "3c", 0, 0.5, 0.5], ["Al", "1a", 0, 0, 0], ["As", "4e", 0.2392, 0.2392, 0.2392]], "starting_structure": "an ordered model of a disordered alloy, made by putting other elements into a structure from the Materials Project or the Crystallography Open Database and relaxing it with the learned potential PET-OMat"}, "defect_in_r²SCAN+rVV10": {"supercell_vectors_Å": [[-5.973, -5.973, 5.973], [-5.973, 5.973, 5.973], [-5.973, 0.0, -11.945]], "the_16_nearest_atoms_from_the_guest_by_charge_Å": {"-1": [["As", -1.48, -1.5, 1.46], ["As", 1.48, -1.49, -1.49], ["As", 1.49, 1.49, 1.48], ["As", -1.48, 1.49, -1.51], ["In", -3.0, -0.04, 2.97], ["In", 0.04, 3.01, 2.99], ["In", 3.0, 0.04, 3.0], ["In", -2.99, 3.01, -0.06], ["In", 3.01, -0.04, -3.01], ["In", -0.04, -3.02, 2.99], ["In", 3.0, 3.01, 0.01], ["In", -2.99, 0.04, -3.03], ["In", 3.01, -3.02, -0.06], ["In", -3.01, -3.02, 0.01], ["In", -0.03, 3.01, -3.02], ["In", 0.05, -3.01, -3.03]]}}}, "notes": {"on all the methods": ["Charges from +1 to −1 were calculated, in a supercell of 48 atoms whose images lie 10.3 Å apart. There, at one mean-value k-point, away from Γ, VASP relaxed twelve defect structures with PBEsol, and then, with r²SCAN+rVV10, the best at each charge that the defect held. A relaxation stops, often at its first step in the second functional, once it is predicted to gain under 4 meV more in the first or 8 meV in the second (16 after its first step), and that gain is counted. One that runs out of steps may have up to 50 meV left. The size correction (after Kumagai and Oba) uses a static permittivity of 13.6. Of the structures in PBEsol, 4 began from random distortions, at a charge of −1. Where PBEsol left other forms near the best there, the lowest few were relaxed in r²SCAN+rVV10 too. That stage found no clearly lower state that is counted.", "At a charge of −1, it has 4 As at 2.58 Å, where Al had 4 As at 2.47 Å.", "Only the nearest neighbours are listed, so longer bonds may be left out.", "Every value leaves out spin–orbit coupling, which in r²SCAN+rVV10 narrows the host's gap by 0.10 eV (14%).", "The host was relaxed with its symmetry kept. On a coarser k-mesh that both codes took, VASP's gap with the supercell's PAW files differs from our DFT code's in HSE06 by −0.013 eV (−1.3%), and in DD-RSH-CAM by −0.074 eV (−6.4%). The conduction-band bottom is set by our DFT code's gap, so depths below it from VASP's cells would change by as much against VASP's own.", "DD-RSH-CAM's share of exact exchange comes from the electronic permittivity in r²SCAN, and wasn't made self-consistent. Fitted to the screening in the random-phase approximation on r²SCAN's bands, its inverse range is 1.17 Å⁻¹.", "The search can still miss a lower structure. In 91 settled defects of a random sample, twelve further random starting structures at each charge that they held lowered the least energy at some Fermi level by over 0.1 eV in 11, in r²SCAN's first supercell. The median of those falls was 0.4 eV (17% of the gap), and the largest 1.9 eV. Counting unstable charges too, 27 of 424 states fell by over 0.1 eV. This record's values include no such further random structures.", "To scale any error here, 0.1 eV is 9.6% of this crystal's gap in HSE06. The tests and other runs of ours that the methods' notes cite mostly used earlier builds of the programs."], "on r²SCAN+rVV10": ["Aligned by the mean electrostatic potential, HSE06's valence-band top lies 0.17 eV below r²SCAN+rVV10's, and its conduction-band bottom 0.13 eV above r²SCAN+rVV10's, whose gap is 0.74 eV with the supercell's settings. Unless it is said below, a deep level stays put while those edges move, so its depth changes by that edge's shift.", "With r²SCAN+rVV10, VASP also relaxed the states that are stable or nearly so in a larger supercell, of 96 atoms whose images lie 14.6 Å apart, and corrected them likewise. That changed their energies by +0.01 eV at −1. In that cell they and the perfect crystal were last relaxed with four k-points in place of one, which by itself changed their energies by up to 0.01 eV. The results include those changes, while the structures are the first cell's. Any other charge takes the change of the nearest one that was repeated. Counting from the valence-band top, the first cell alone gave (0/−1) shallow, about 0.043 eV from the valence-band top by a hydrogen-like model.", "The level (0/−1) is shallow: no deeper state of its hole was found by a search that began in PBEsol, and a hydrogen-like model with a calculated band mass of 0.59 free-electron masses binds it by roughly 0.043 eV.", "These energies put the crystal 8 meV per atom above its competing phases of other formulas, which is within the functional's error, so it is taken as level with them, which narrows the chemical potentials' range or fixes them.", "With the Fermi level less than 0.09 eV below the conduction-band bottom its energy is below zero, so it would form until it had pushed the Fermi level back.", "The chemical potentials rest on energies at 0 K in r²SCAN+rVV10, by our DFT code, of the elements, the host and any competing phases, each relaxed within its symmetry and searched for lower magnetic states in small cells. Those phases were picked from lists of known and predicted crystals by earlier calculations and learned potentials' estimates, so one may have been missed. Unmeasured cells that seem to be only the host with a little of the guest weren't counted."], "on HSE06": ["Our DFT code then relaxed the perfect cell and two of the defect's structures in HSE06, on the same lattice but without dispersion forces. The perfect cell's atoms hardly moved. The valence-band top and the gap of 1.04 eV are HSE06's by our DFT code for the crystal's own cell, whose atoms were relaxed likewise, but on a k-mesh and with its symmetry kept. That hardly changed the gap.", "At each structure's end our DFT code searched for a lower electronic state, with the net spin free. The atoms were held in that search, so it can miss a state that is lower only once they have moved. For the states that count it found none more than 0.03 eV lower.", "With r²SCAN+rVV10, VASP also relaxed the states that are stable or nearly so in a larger supercell, of 96 atoms whose images lie 14.6 Å apart, and corrected them likewise. That changed their energies by +0.01 eV at −1. In that cell they and the perfect crystal were last relaxed with four k-points in place of one, which by itself changed their energies by up to 0.01 eV. HSE06 wasn't run in that cell, and its energies at those charges are given the same changes. Any other charge takes the change of the nearest one that was repeated.", "As the Fermi level rises through the gap, the defect's charge goes from 0 to −1. (0/−1) is shallow: no deeper state of its hole was found, and a hydrogen-like model with a calculated band mass of 0.59 free-electron masses binds it by roughly 0.043 eV. No positive state was found to be stable in the gap.", "Counting from the valence-band top, the study from r²SCAN+rVV10's energies, in the same gap, has (0/−1) shallow, about 0.043 eV from the valence-band top by a hydrogen-like model.", "In HSE06 some of the charge is in a band at a charge of 0, so that state is left out.", "The defect's own relaxation in HSE06 gained 0.00 eV at −1.", "These further numbers aren't settled. A state at a charge of 0 isn't counted, since some of the charge is in a band. If it is counted, then by HSE06's own states, at 0 and −1, (0/−1) lies 0.23 eV inside the valence band. The energy of so spread a hole depends on the cell. At its one k-point, the perfect crystal's highest filled level lies 0.51 eV below the valence-band top, and the hole gains up to 0.10 eV by exchange with itself.", "A shallow level's depth isn't the hybrid's own, since the model takes the mass and permittivity that the study in r²SCAN used."], "on DD-RSH-CAM": ["Our DFT code then relaxed the perfect cell and two of the defect's structures in DD-RSH-CAM, on the same lattice but without dispersion forces. The perfect cell's atoms hardly moved. The valence-band top and the gap of 1.15 eV are DD-RSH-CAM's by our DFT code for the crystal's own cell, whose atoms were relaxed likewise, but on a k-mesh and with its symmetry kept. That hardly changed the gap. DD-RSH-CAM's share of exact exchange falls from 100% at short range to 9% at long range, which is the inverse of the crystal's electronic permittivity, and is half way between at 0.4 Å.", "At each structure's end our DFT code searched for a lower electronic state, with the net spin free. The atoms were held in that search, so it can miss a state that is lower only once they have moved. For the states that count it found none more than 0.03 eV lower.", "With r²SCAN+rVV10, VASP also relaxed the states that are stable or nearly so in a larger supercell, of 96 atoms whose images lie 14.6 Å apart, and corrected them likewise. That changed their energies by +0.01 eV at −1. In that cell they and the perfect crystal were last relaxed with four k-points in place of one, which by itself changed their energies by up to 0.01 eV. DD-RSH-CAM wasn't run in that cell, and its energies at those charges are given the same changes. Any other charge takes the change of the nearest one that was repeated.", "As the Fermi level rises through the gap, the defect's charge goes from 0 to −1. (0/−1) is shallow: no deeper state of its hole was found, and a hydrogen-like model with a calculated band mass of 0.59 free-electron masses binds it by roughly 0.043 eV. No positive state was found to be stable in the gap.", "Counting from the valence-band top, the study from r²SCAN+rVV10's energies, in HSE06's gap of 1.0 eV, has (0/−1) shallow, about 0.043 eV from the valence-band top by a hydrogen-like model.", "In DD-RSH-CAM some of the charge is in a band at a charge of 0, so that state is left out.", "The defect's own relaxation in DD-RSH-CAM gained 0.00 eV at −1.", "These further numbers aren't settled. A state at a charge of 0 isn't counted, since some of the charge is in a band. If it is counted, then by DD-RSH-CAM's own states, at 0 and −1, (0/−1) lies 0.15 eV inside the valence band. The energy of so spread a hole depends on the cell. At its one k-point, the perfect crystal's highest filled level lies 0.50 eV below the valence-band top, and the hole gains up to 0.16 eV by exchange with itself.", "A shallow level's depth isn't the hybrid's own, since the model takes the mass and permittivity that the study in r²SCAN used."]}, "run_times": ["HSE06 single point, with a search for lower states, in our DFT code (48 atoms): 138 s on 8 vCPUs (AMD EPYC).", "HSE06 relaxation, with a search for lower states, in our DFT code, 3 runs (48 atoms): 60 to 485 s each on 8 vCPUs (AMD EPYC, Intel Xeon).", "HSE06 band edges of the host in our DFT code (8 atoms): 7 s on 16 vCPUs (AMD EPYC).", "HSE06 relaxation of the host's own cell in our DFT code (8 atoms): 22 s on 8 vCPUs (Intel Xeon).", "HSE06 band edges of the host in our DFT code (8 atoms): 18 s on 8 vCPUs (AMD EPYC).", "DD-RSH-CAM single point, with a search for lower states, in our DFT code (48 atoms): 179 s on 8 vCPUs (AMD EPYC).", "DD-RSH-CAM relaxation, with a search for lower states, in our DFT code, 3 runs (48 atoms): 82 to 391 s each on 8 vCPUs (AMD EPYC, Intel Xeon).", "DD-RSH-CAM band edges of the host in our DFT code (8 atoms): 8 s on 16 vCPUs (AMD EPYC).", "DD-RSH-CAM relaxation of the host's own cell in our DFT code (8 atoms): 57 s on 8 vCPUs (Intel Xeon).", "DD-RSH-CAM band edges of the host in our DFT code (8 atoms): 63 s on 8 vCPUs (Intel Xeon).", "HSE06 single point of a reference in our DFT code, 2 runs (1 to 2 atoms): 11 to 17 s each on 8 vCPUs (AMD EPYC).", "r²SCAN+rVV10 single point, with a search for lower states, in our DFT code, 2 runs (48 atoms): 31 to 44 s each on 8 vCPUs (AMD EPYC).", "r²SCAN+rVV10 single point of a reference in our DFT code, 2 runs (1 to 2 atoms): 4 s each on 8 vCPUs (AMD EPYC)."]}